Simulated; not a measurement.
{"formula": "LaSbO3", "space_group": "P2_1/m", "property": "relaxed structure and formation energy", "method": {"name": "r²SCAN+rVV10", "program": "dft", "known_error": "On layered crystals in our tests, it missed measured formation enthalpies by 0.08 eV per atom and volumes by 1.9% on average. Its competing phases and elements may have used any of our builds. Put on one zero, their energies agreed within 0.13 meV per atom in nine of ten, but about one magnetic run in fifty ended in another state."}, "notes": ["A learned potential took the relaxation's first steps, and DFT finished it. No distortion of lower symmetry was looked for, except any that an order of spins or orbitals brings, so the crystal may be unstable against one.", "The values with spin–orbit coupling rest on a further run, with no atom moved. All the others leave it out.", "The hull is built from a list of measured and predicted phases of these elements, in the same method. Most of those were relaxed by a learned potential and then loosely by DFT, which in a few left the potential's cell as it was.", "A label such as O1 counts that element's sites, in the structure's order.", "The formation energy is relative to double hcp La, rhombohedral Sb and O₂ molecules.", "Our list of phases has no other structure of this formula, so none was compared.", "The gap in r²SCAN+rVV10 is typically 20 to 30% too narrow, by our tests."], "values": {"formation_energy_eV_per_atom": -2.628, "energy_above_hull_meV_per_atom": 73, "cohesive_energy_eV_per_atom": 5.74, "band_gap_eV": 1.78, "gap_is_direct": false, "least_direct_gap_eV": 1.82, "density_g_per_cm3": 6.58, "volume_Å3_per_atom": 15.59, "magnetic_order": "none", "formation_energy_with_spin_orbit_eV_per_atom": -2.622, "band_gap_with_spin_orbit_eV": 1.77, "least_direct_gap_with_spin_orbit_eV": 1.82, "dimensions_of_bonding": 2, "is_polar": false, "nearest_neighbours_Å": {"Sb–O": 1.97, "La–O": 2.47}, "neighbours": {"La": "8 O (6 at 2.47 to 2.51 and 2 at 2.96 Å)", "Sb": "4 O (2 at 1.97, 1 at 2.08 and 1 at 2.15 Å) [SbO₄, all to one side, with angles of 84, 86, 89 and 167°]", "O1": "2 Sb at 2.08 and 2.15 Å (167° apart) and 2 La at 2.96 Å", "O2": "1 Sb at 1.97 Å and 3 La (1 at 2.47, 1 at 2.49 and 1 at 2.51 Å)"}, "shortest_distances_of_other_pairs_Å": {"Sb–Sb": 3.44, "La–Sb": 3.46, "La–La": 4.0}, "lowest_mixture_of_other_formulas": [{"formula": "La3Sb5O12", "space_group": "I-43m", "share_of_atoms": 0.533, "formation_energy_eV_per_atom": -2.41, "structure_is_from": "the Materials Project"}, {"formula": "La3SbO7", "space_group": "Cmcm", "share_of_atoms": 0.44, "formation_energy_eV_per_atom": -3.218, "structure_is_from": "the Materials Project"}, {"formula": "Sb", "share_of_atoms": 0.027}], "energy_above_that_mixture_meV_per_atom": 73}, "structure": {"cell": {"a": 4.205, "b": 5.453, "c": 6.91, "beta": 100.34}, "sites": [["La", "2e", 0.2029, 0.25, 0.3489], ["Sb", "2e", 0.3625, 0.25, 0.8578], ["O", "2e", 0.8439, 0.25, 0.8217], ["O", "4f", 0.2943, 0.5025, 0.6511]], "relaxed_in": "r²SCAN+rVV10", "before_relaxation": {"source": "a guess, made by putting other elements into another crystal's structure, and relaxing or resizing it with learned potentials", "space_group": "P2_1/m", "cell": {"a": 4.215, "b": 5.439, "c": 7.013, "beta": 101.56}, "sites": [["La", "2e", 0.2017, 0.25, 0.3517], ["Sb", "2e", 0.3726, 0.25, 0.857], ["O", "2e", 0.8521, 0.25, 0.818], ["O", "4f", 0.2976, 0.5025, 0.6501]]}}, "notes_on_the_results": {"notes": ["Through its 8 O, La shares edges with 6 La and 5 Sb, and corners with 2 La. Through its 4 O, Sb shares edges with 5 La, and corners with 2 Sb (Sb–O–Sb 167°).", "The strongest bonds, judged by their lengths, form layers, and the shortest contact between those is Sb–Sb at 3.44 Å.", "The relaxed crystal is itself among the listed phases, one built by analogy with a form of LaAsO₃.", "No moments survive from a start with parallel spins.", "The band gap is indirect, from the zone-boundary point k = (0.5, 0, 0) to the zone-boundary point k = (0.5, 0, −0.5). The least direct gap lies at the zone-boundary point k = (0.5, 0, −0.5). Here k is in the reciprocal axes of the conventional cell."]}, "run_times": {"relaxation_and_ground_state": ["The learned potential PET-MAD, first guess at the structure, which DFT may not use (10 atoms): 17 s on 4 vCPUs (AMD EPYC).", "r²SCAN+rVV10 single point, 2 runs (10 atoms): 6 s (36 k-points) and 14 s (72 k-points, spin-polarised) on 4 vCPUs (AMD EPYC).", "r²SCAN+rVV10 single point (10 atoms, 270 k-points): 8 s on 16 vCPUs (AMD EPYC).", "r²SCAN+rVV10 relaxation (10 atoms, 72 k-points, 9 steps): 11 s on 16 vCPUs (AMD EPYC).", "r²SCAN+rVV10 single point with band energies (10 atoms, 72 k-points, bands at 129 k-points): 6 s on 16 vCPUs (AMD EPYC).", "r²SCAN+rVV10 single point with band energies (10 atoms, 72 k-points, bands at 22 k-points): 9 s on 4 vCPUs (AMD EPYC).", "r²SCAN+rVV10+SOC single point with band energies (10 atoms, 36 k-points, bands at 13 k-points): 6 s on 16 vCPUs (AMD EPYC).", "Together these used 11 vCPU-minutes."]}}